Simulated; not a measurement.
{"step": "Mo(PF3)6* → Mo(PF3)5* + PF3*", "face": "Mo₅Si₃(110)", "about": "Part of a network of reactions for the thermal atomic layer deposition of Mo5Si3 on itself. The slab was cut from the crystal at rev-vdW-DF2's lattice (a = 9.661, c = 4.905 Å), and is 6.8 Å thick, with its lowest 39% of atoms held and Si outermost. In rev-vdW-DF2 it had the lowest surface energy of 18 endings of 3 low-index faces that aren't polar, each in its smallest cell, at chemical potentials midway between those of the film's equilibria with its two neighbouring solids. In rev-vdW-DF2's tests of this slab with Cl, CO and an adatom, a finer k-mesh than the energies' moved an energy of adsorption by up to 0.01 eV (0.7%), a wider cell (where the site was the same) by 0.010 eV (0.5%), and more held layers by 0.11 eV (5.8%), where the percentages are of those energies' mean size.", "method": "Plane-wave PAW DFT in our DFT code. rev-vdW-DF2 made the structures and vibrations, from starts that learned potentials proposed, and r²SCAN+rVV10, optB88-vdW and RPBE are single points on those structures. optB88-vdW is close kin to rev-vdW-DF2, so their agreement shows little, and RPBE has no dispersion, so it binds large fragments too weakly. A star marks what is adsorbed. Each fragment is alone in its cell on a clean face, where a film that grows is crowded and rough. Energies are electronic, with no zero-point energy unless they say so. The slab is Mo50Si40, with its lowest 35 atoms held, in a cell of 1.68 nm² by 27.5 Å, with a dipole correction. Its k-mesh is 2×2 shifted for structures and 3×3 shifted for energies, which are extrapolated from a Gaussian smearing of 0.2 eV. Each energy had a search for lower electronic states. rev-vdW-DF2's also tested for a magnet, and the other methods have spin only where it found one. Wavenumbers are with the slab held still, so by the reduced mass the stretch of a bond to one of its atoms is too low, by up to about half where that atom is much the lighter. Reactants and products are each at their lowest found, and apart, from runs that aren't among those timed here. For a metal complex that any cycle doses, a whole silane, H2, O2, O3 and N2O, that is only among the forms in which it lands from the gas. Free molecules and solids were relaxed in rev-vdW-DF2 too, in cells and meshes of their own, and each method has one cutoff for them and the slab. Atoms count as bonded within 1.22 times the sum of their covalent radii plus 0.1 Å, and hollows of different stacking aren't told apart.", "search": "The learned potential PET-MAD began 18 scans and 40 guesses with the bonds half made, and refined the lowest, which it also tried at 24 other places. Another learned potential climbed from 32 copies of the lowest tops. DFT tried 5 of the lowest paths, and a lower one may exist. Moves between sites and conformers are taken to be faster than the step. One calculator jumped between all these structures, which is the likely cause of any warning on its trajectory's energy.", "known_errors": ["Against 15 barriers of small molecules on Ru, Rh, Ir and NiAl, derived from measurements (three are those of functionals that match molecular beams, one of them RPBE), the mean absolute error was 0.41 eV (46% of the mean size) in rev-vdW-DF2, 0.50 (55%) in r²SCAN+rVV10, 0.35 (39%) in optB88-vdW and 0.16 (18%) in RPBE. On average rev-vdW-DF2 put the 7 from the gas 0.56 eV (77%) too low, the 5 splittings on the surface 0.29 eV (31%) too low and the 3 recombinations 0.28 eV (22%) too high. In rev-vdW-DF2, 29 differences between them of over 0.2 eV (0.87 on average) were 58% off, and 86% had the right sign. So rev-vdW-DF2 missed our pass mark (0.2 eV and 25%, with differences under 50% off and 85% right in sign). RPBE met it. Trends between faces are barely tested. No measured case had a halogen, a precursor or a large ligand, or was on Mo or a silicide.", "In all 26 whole reactions that were checked against tabulated enthalpies (of metal halides, carbonyls and RuO₄), all four methods put the way from the gaseous precursor to the film too far uphill, by a mean 1.6 to 1.9 eV a molecule (47% to 57% of the mean size). Their spread doesn't show this error, and how it's shared among the steps is unknown.", "A random 162 steps were searched again on PET-MAD alone, about three times as hard and from another seed. In rev-vdW-DF2 its top was over 0.1 eV lower (about 14% of a typical barrier) in 24, and that much higher in 11. Only 10 of the lower ones were converged saddles that lead to the products, and those were at most 0.5 eV lower.", "As a test of the program alone, VASP made r²SCAN+rVV10 single points on the same structures for 1099 steps of smaller fragments without spin. Its barriers differed from our DFT code's by a mean 0.004 eV (0.6% of their mean size), and by at most 0.03."], "outcome": "The top is a saddle that was converged on DFT's forces, with a negative curvature along its mode. DFT relaxations from its two sides gave the structures before and after it. Those could stop at 0.05 eV/Å, so either may be a shelf and no true minimum.", "top_above_the_reactants_eV": {"rev-vdW-DF2": 1.34, "r²SCAN+rVV10": 1.42, "optB88-vdW": 1.23, "RPBE": 1.61, "range": "0.38 eV, 27% of their mean size (0.19 eV without RPBE)"}, "top_above_the_free_molecule_eV": {"rev-vdW-DF2": 0.87, "r²SCAN+rVV10": 0.83, "optB88-vdW": 0.55, "RPBE": 1.87, "range": "1.32 eV, 128% of their mean size (0.32 eV without RPBE)", "signs": "agree"}, "reaction_energy_eV": {"rev-vdW-DF2": -0.85, "r²SCAN+rVV10": -1.07, "optB88-vdW": -0.8, "RPBE": 0.47, "range": "1.54 eV, 193% of their mean size (0.27 eV without RPBE)", "signs": "differ, but only by RPBE's"}, "rates": {"about": "By transition-state theory, at kT/h over the highest in free energy of the top and the two sides, with no tunnelling, diffusion or count of equivalent paths. Where two fragments meet, a constant is per site, and is to be multiplied by both coverages. The adsorbate's atoms vibrate harmonically on a rigid slab, with imaginary modes and those under 50 cm⁻¹ raised to that, which understates the entropy of what is loosely bound.", "°C": [200, 300, 400], "forward": {"rev-vdW-DF2_zero_point_change_to_the_top_eV": -0.05, "rev-vdW-DF2_prefactor_over_the_top_at_300_°C_per_s": "1.3e+13", "log10_rate_constant_per_s": {"rev-vdW-DF2": [-0.8, 1.7, 3.4], "r²SCAN+rVV10": [-1.6, 1.0, 2.9], "optB88-vdW": [0.4, 2.7, 4.3], "RPBE": [-3.6, -0.6, 1.4], "range": [4.0, 3.3, 2.9], "range_without_RPBE": [2.0, 1.7, 1.4]}}, "backward": {"rev-vdW-DF2_zero_point_change_to_the_top_eV": -0.04, "rev-vdW-DF2_prefactor_over_the_top_at_300_°C_per_s": "1.6e+14", "log10_rate_constant_per_s": {"rev-vdW-DF2": [-8.8, -4.8, -1.9], "r²SCAN+rVV10": [-12.0, -7.4, -4.1], "optB88-vdW": [-7.2, -3.4, -0.7], "RPBE": [2.4, 4.5, 6.0], "range": [14.4, 11.9, 10.1], "range_without_RPBE": [4.8, 4.0, 3.4]}}, "from_the_gas": {"about": "Of an ideal gas that is trapped at every collision, and then either leaves or takes this step, on 15 sites a nm².", "collisions_per_site_and_s_at_10_Pa": [3200.0, 2900.0, 2700.0], "log10_chance_per_collision": {"rev-vdW-DF2": [-14.0, -12.2, -10.9], "r²SCAN+rVV10": [-13.6, -11.9, -10.6], "optB88-vdW": [-10.6, -9.4, -8.5], "RPBE": [-24.7, -21.0, -18.4], "range": [14.1, 11.6, 9.9], "range_without_RPBE": [3.4, 2.8, 2.4]}}}, "in_rev-vdW-DF2": {"apart": {"Mo(PF3)6*": "no bond to the slab", "Mo(PF3)5*": "Mo to 2 Si", "PF3*": "P to 1 Mo"}, "along_the_path": {"before": {"eV_against_the_top_on_the_structures_mesh": -1.29, "parting_Mo1–P7_Å": 2.38, "bonded": "no bond to the slab"}, "top": {"eV_against_the_top_on_the_structures_mesh": 0.0, "parting_Mo1–P7_Å": 3.77, "bonded": "no bond to the slab"}, "after": {"eV_against_the_top_on_the_structures_mesh": -1.25, "parting_Mo1–P7_Å": 6.08, "bonded": "Mo to 2 Si"}}, "at_the_top": {"bonds_to_the_slab_Å": "none, and the nearest contact is 3.35 Å", "own_bonds_Å": {"Mo1–P3": 2.36, "F2–P3": 1.59, "P3–F4": 1.58, "P3–F5": 1.58, "F6–P7": 1.59, "P7–F8": 1.59, "P7–F9": 1.59, "Mo1–P11": 2.25, "F10–P11": 1.58, "P11–F12": 1.59, "P11–F13": 1.58, "Mo1–P15": 2.37, "F14–P15": 1.58, "P15–F16": 1.57, "P15–F17": 1.59, "Mo1–P19": 2.37, "F18–P19": 1.59, "P19–F20": 1.58, "P19–F21": 1.58, "Mo1–P23": 2.37, "F22–P23": 1.58, "P23–F24": 1.57, "P23–F25": 1.59}, "bader_charge_e": -0.21, "bader_charges_e": {"Mo1": 0.63, "F2": -0.82, "P3": 2.22, "F4": -0.81, "F5": -0.79, "F6": -0.81, "P7": 2.35, "F8": -0.79, "F9": -0.81, "F10": -0.79, "P11": 2.22, "F12": -0.79, "F13": -0.79, "F14": -0.79, "P15": 2.24, "F16": -0.79, "F17": -0.8, "F18": -0.82, "P19": 2.22, "F20": -0.79, "F21": -0.81, "F22": -0.79, "P23": 2.24, "F24": -0.79, "F25": -0.8}, "work_function_eV": {"clean": 4.94, "with_it": 5.34}, "largest_move_of_a_slab_atom_Å": 0.02, "wavenumbers_cm-1": "37i 6i 7 13 17 21 28 30 34 35 41 45 48 56 63 70 73 76 80 81 84 89 96 100 165 166 168 189 194 195 196 205 210 217 221 224 306 308 317 323 330 338 346 346 357 361 364 370 387 390 400 447 465 469 480 490 513 767 769 777 789 794 795 802 803 805 805 813 814 824 827 840 850 857 898", "structure_Å": "Mo1 0.00 0.00 4.26; F2 -2.03 -2.08 2.40; P3 -0.75 -2.05 3.35; F4 0.19 -2.97 2.48; F5 -1.23 -3.17 4.36; F6 -3.49 3.02 2.49; P7 -1.99 2.94 3.01; F8 -2.25 3.50 4.48; F9 -1.46 4.29 2.36; F10 1.76 -0.50 7.06; P11 0.76 -1.16 6.04; F12 1.58 -2.50 5.80; F13 -0.25 -1.74 7.11; F14 -2.82 -1.18 5.79; P15 -2.12 0.14 5.31; F16 -2.31 0.98 6.63; F17 -3.36 0.73 4.49; F18 2.80 0.91 2.43; P19 2.17 -0.23 3.35; F20 3.38 -0.33 4.37; F21 2.58 -1.47 2.46; F22 2.30 2.11 5.67; P23 0.78 2.01 5.24; F24 0.15 2.57 6.56; F25 0.73 3.35 4.38"}}, "notes": ["Mo(PF3)6* is taken as it lands from the gas, with no full bond from its Mo to the slab. A form with one may be much lower, and may be the one in which it lands on another face.", "Whatever has over nine atoms other than H is in a wider cell than the rest. Each energy is taken against its own cell's clean slab.", "In RPBE the reactant lies above the free molecule at this structure, so that method's rates here mean little."], "run_times": ["a search for a fragment's poses with the learned potential PET-MAD (115 atoms): 1,425 s on 16 vCPUs (AMD EPYC).", "a search for a step's saddles with the learned potential PET-MAD (115 atoms): 2,485 s on 16 vCPUs (AMD EPYC).", "rev-vdW-DF2 search for a saddle and its ends in our DFT code, with the learned potential PET-MAD choosing the steps, 2 runs (115 atoms): 4,550 to 12,336 s each on 16 vCPUs (Intel Xeon).", "rev-vdW-DF2 relaxation of a slab in our DFT code (90 atoms): 49 s on 16 vCPUs (AMD EPYC).", "rev-vdW-DF2 single point on a slab in our DFT code, with a search for lower electronic states, 3 runs (90 to 115 atoms): 149 to 664 s each on 16 vCPUs (AMD EPYC, Intel Xeon).", "r²SCAN+rVV10 single point on a slab in our DFT code, with a search for lower electronic states, 2 runs (90 to 115 atoms): 187 to 635 s each on 16 vCPUs (AMD EPYC, Intel Xeon).", "optB88-vdW single point on a slab in our DFT code, with a search for lower electronic states, 2 runs (90 to 115 atoms): 125 to 130 s each on 16 vCPUs (Intel Xeon).", "RPBE single point on a slab in our DFT code, with a search for lower electronic states, 2 runs (90 to 115 atoms): 66 to 115 s each on 16 vCPUs (AMD EPYC).", "searches for saddles and their ends with a learned potential, and not DFT (115 atoms): 40 s on one shared H100.", "rev-vdW-DF2 force constants of an adsorbate by finite differences in our DFT code, 5 runs (115 atoms): 744 to 2,326 s each on 16 vCPUs (AMD EPYC, Intel Xeon)."]}